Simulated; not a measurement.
{"formula": "ZnIn2S4", "space_group": "Fd-3m", "property": "point defect", "of": {"defect": "S vacancy"}, "method": {"name": "HSE06 supercell at one k-point, with the atoms held where r²SCAN left them after a search in PBEsol, and corrected for its size", "program": "VASP 6.6.1, with our DFT code for the band gap and the permittivities, and pydefect 0.10.1 for the correction", "known_error": "Seven anion vacancies' levels were 0.5 eV from measured ones on average."}, "notes": ["Charges from +2 to 0 were calculated, in a supercell of 56 atoms whose images lie 10.6 Å apart. There, at one mean-value k-point, away from Γ, VASP relaxed seven defect structures with PBEsol, and then, with r²SCAN, the best at each charge that the defect held. A relaxation stops, often at its first step in the second functional, once it is predicted to gain under 4 meV more in the first or 8 meV in the second, and that gain is counted. One that runs out of steps may have up to 50 meV left. The size correction (after Kumagai and Oba) uses a static permittivity of 13.0.", "Only the nearest neighbours are listed, so longer bonds may be left out.", "The remaining notes are on the crystal's structure and ground state.", "The gap in r²SCAN is typically 20 to 30% too narrow, by our tests."], "caution": "Some of these results are doubtful; see the notes after them.", "values": {"host_band_gap_eV": 2.36, "stable_charges": [2, 0], "further_charges_may_be_stable": true, "transition_levels": [{"charges": "+2/0", "above_valence_band_eV": 1.92, "below_conduction_band_eV": 0.44}]}, "structure": {"origin_choice": 2, "cell": {"a": 10.641}, "sites": [["Zn", "8a", 0.125, 0.125, 0.125], ["In", "16d", 0.5, 0.5, 0.5], ["S", "32e", 0.254, 0.254, 0.254]], "relaxed_in": "r²SCAN", "starting_structure": "a calculated one from the Materials Project"}, "ground_state": {"method": "r²SCAN", "program": "our DFT code", "energy_above_hull_meV_per_atom": 0, "magnetic_order": "none"}, "notes_on_the_results": {"notes": ["VASP then ran HSE06 on four of the defect's structures and on the perfect cell, with the atoms held. Those are the states that were stable in r²SCAN or might become so, and the hybrid hasn't tested any other charge. The valence-band top is the perfect cell's highest level, moved by r²SCAN's step from its k-point to the true top, and the gap of 2.4 eV is HSE06's by our DFT code.", "As the Fermi level rises through the gap, the defect's charge goes from +2 to 0. (+2/0) lies 1.92 eV above the valence-band top and 0.44 eV below the conduction-band bottom. It takes more than one electron at once (negative U), and there the charge +1 lies 0.30 eV higher. No negative state was found to be stable in the gap.", "Counting from the valence-band top, the study from r²SCAN's energies, in the same gap, has (+2/0) at 1.82 eV.", "At a charge of +2, its nearest Zn (at first 2.38 Å away) moves about 0.8 Å outwards, and its 3 nearest In (at first 2.62 Å away) move about 0.35 Å outwards. At a charge of 0, one In atom nearby moves 1.1 Å towards the site, and then has 4 S at 2.69 to 2.93 Å and 1 In at 3.26 Å.", "No run was made at a negative charge, since the search stops where PBEsol shows no level of the defect's own for more electrons, so such a state isn't ruled out."]}, "run_times": {"this_property": ["Our DFT code, r²SCAN single point (14 atoms, 3×3×3 k-mesh): 7 s on 4 vCPUs (Intel Xeon).", "Our DFT code, HSE06 single point with band energies (14 atoms, 3×3×3 k-mesh, bands at 1 k-point): 37 s on 16 vCPUs (Intel Xeon).", "Our DFT code, r²SCAN single point with band energies (14 atoms, 4×4×4 k-mesh, bands at 4 k-points): 8 s on 4 vCPUs (Intel Xeon).", "Our DFT code, r²SCAN DFPT Γ-point phonons, permittivity and Born charges with their ground state (14 atoms, 4×4×4 k-mesh, further k-points of its own for the field's response): 37 s on 16 vCPUs (AMD EPYC).", "pydefect, finite-size charge corrections, 12 runs: 2 to 5 s each on 4 vCPUs, summing to 33 s.", "Its runs, timed or not, include those on the perfect crystal, and the semilocal search for the defect's structures."]}}